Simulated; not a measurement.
{"formula": "Y5Se7", "space_group": "C2/m", "property": "plasma frequency and Fermi velocity", "method": {"name": "r²SCAN+rVV10", "program": "The DFT code and BoltzTraP2 26.3.1", "known_error": "In our tests on 28 metals, its plasma frequencies missed the measured ones by 13% in the median and were mostly too high, most of all in the magnets Fe and FeSn, at 1.7 and 2.6 times the measured."}, "notes": ["BoltzTraP2 interpolated the bands from 514 irreducible k-points. The sums over the Fermi surface are at 300 K, without spin–orbit coupling. The plasma frequency is Drude's, unscreened. All electrons are taken to have one mean free path λ, which isn't calculated. Correlations that make electrons heavier are left out."], "values": {"plasma_frequency_eV": 2.04, "rms_fermi_velocity_1e5_m_per_s": 5.65, "resistivity_times_mean_free_path_1e-16_ohm_m2": 68.7, "lowest_plasma_frequency_eV": 0.92, "highest_plasma_frequency_eV": 3.09, "resistivity_times_mean_free_path_along_best_axis_1e-16_ohm_m2": 30.7, "resistivity_times_mean_free_path_along_worst_axis_1e-16_ohm_m2": 295}, "structure": {"cell": {"a": 13.308, "b": 3.951, "c": 12.12, "beta": 104.56}, "sites": [["Y", "2a", 0, 0, 0], ["Y", "4i", 0.1129, 0, 0.4221], ["Y", "4i", 0.3001, 0, 0.1875], ["Se", "2d", 0, 0.5, 0.5], ["Se", "4i", 0.0397, 0, 0.7846], ["Se", "4i", 0.2584, 0, 0.6477], ["Se", "4i", 0.3405, 0, 0.9491]], "relaxed_in": "r²SCAN+rVV10", "starting_structure": "a calculated one, made by putting other elements into a structure from the Materials Project or the Crystallography Open Database and relaxing it with the learned potential PET-OMat"}, "ground_state": {"method": "r²SCAN+rVV10", "program": "dft", "energy_above_hull_meV_per_atom": 5, "magnetic_order": "none"}, "notes_on_the_results": {"notes": ["The plasma frequency is 3.09 eV along b, 1.44 at 10° from a and 0.92 at 10° from the normal to the ab plane, with a root mean square of 2.04. On their own k-mesh, these sums have 0.13 states per eV and atom at the Fermi level.", "The resistivity times λ is 30.7 × 10⁻¹⁶ Ω m² along b, 129 at 8° from a and 295 at 8° from the normal to the ab plane, with a harmonic mean of 68.7."]}, "run_times": {"this_property": ["r²SCAN+rVV10 single point with band energies, 5 runs (12 atoms, 160 k-points): from 13 s (bands at 69 k-points) to 34 s (bands at 320 k-points) on 16 vCPUs (AMD EPYC), summing to 2.2 min.", "BoltzTraP2, band interpolation and Boltzmann transport, 3 runs (12 atoms, 3 bands): from 3 s (69 irreducible k-points) to 3 s (514 irreducible k-points) on 4 vCPUs (AMD EPYC), summing to 9 s.", "Together these used 36 vCPU-minutes."]}}